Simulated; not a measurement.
{"film": "amorphous Ga–Zn oxide (Ga:Zn = 2:1)", "defect": "one added Cl", "series": "Added Cl atoms in amorphous Ga–Zn oxide (Ga:Zn = 2:1), from site to site", "method": "Plane-wave PAW DFT in our DFT code, at the one k-point (¼, ¼, ¼) and at the film's own fixed lattice. r²SCAN found the structures, with the middle of a smooth cutoff at 330 eV in the searches and then at 540 eV. HSE06, DD-PBE0 and HISS are single points at those structures, at 510 eV. DD-PBE0 has 1/ε∞ = 0.313 of exact exchange, by the film's calculated ε∞, and HISS is a double range-separated hybrid. An even number of electrons was relaxed without spin, and then tested for a lower magnetic state in r²SCAN, but not in the hybrids. \"HSE06, relaxed\" is no single point, but has each structure converged again in HSE06. At each charge DFT relaxed starting structures about the site. Where a first round of those gave a form of the wanted sort, with an even number of electrons, a learned potential proposed more. The lowest form of that sort was taken, which needn't be the lowest in the cell. Where hops were searched, it then settled, step by step, into any lower minimum that it reaches with its charge kept, either over less than 0.2 eV or, if that minimum is no hop away, by a way no higher than its lowest hop. The film wasn't annealed about it. Only the ion Cl⁻ was searched, between the film's atoms or in the place of an O that it pushes out. The first starts lay within about 3.5 Å of the chosen O, and were followed wherever they relaxed to. A formation energy has the Fermi level at the same method's conduction edge, counts Cl from ½Cl₂ at rest, and has Kumagai and Oba's correction for a charge's images. The edges are from a 2×2×2 mesh through Γ. Electrons that spread over more than a quarter of the atoms are the band's, and give no value. Atoms' charges and spins, lengths and harmonic wavenumbers are r²SCAN's, the last with all but the defect's own atoms held. A free energy adds the ideal gases, those atoms' modes and an O₂'s spin states, less the chosen O's three modes for each O of the film that those atoms include or replace, and no other change in the film's vibrations or edges. To see whether the glass itself had relaxed, each of r²SCAN's forms was undone and relaxed, which can miss a gain. A form one hop away wasn't, and may include one. It's the end of a hop that was recorded, and others may end lower. In, Ga and Zn count as bonded to O, F or N within 2.65, 2.35 and 2.5 Å, and to Cl within 0.35 more. Two anions are bonded within 2.1 Å, or 2.3 with Cl. A metal's count of O leaves out an added O₂. Its bond to O is broken or made if it passes that length by 0.15 Å on both sides. Coordinates are in Å from the middle of the defect's anions, or from the O that has most of a lone hole, as are a form's distances to the chosen site and to other forms. The film's change leaves out any atom that is added or taken out, with its bonds.", "film's_making": "The film is modelled by 8 cubic, periodic and stoichiometric cells of 168 atoms, with no surface and no hydrogen of their own. A learned potential cooled each from a melt, at 10 K/ps from 1,900 to 700 K, at no pressure. r²SCAN relaxed the cells to zero pressure, though a cube keeps a shear stress of about 1 GPa, and aged them: it put a vacancy (neutral, and +2) or a proton at each O, or a hydride beside each metal atom, relaxed, undid that and relaxed again, and kept any form that was over 0.04 eV lower with no O–O or metal–metal bond. A wider search can still find lower ones. A sputtered or ALD film isn't made so, and its structure may differ.", "known_errors": "At 30 sites of ten such defects in three compositions, r²SCAN's search was repeated with up to twice the starts and other random shakes. Of their 55 forms, 51 kept their energy within 0.05 eV. The other four differed by 0.3 to 0.5 eV (20 to 35% of r²SCAN's mean gap), two each way, so a search can miss a lower form. In cells four times as large, relaxed again in r²SCAN at the lower cutoff and with no new search, 55 formation energies moved by 0.13 eV, and 39 levels by 0.12 (root mean squares; both about 9% of that gap). Those of charged added O, of two holes and of two trapped electrons moved by up to 0.5. At the same structures, 16 r²SCAN levels differed in VASP by 0.04 eV, and 47 formation energies by 0.08 (root mean squares; 3 and 6% of that gap).", "lab_check": "No energy or level of this defect in an amorphous film was compared with a measurement, so those and their trends with composition are unchecked. In crystals, the enthalpies of making ZnCl₂, GaCl₃ and InCl₃ from their metals' oxides and Cl₂, with O₂ given off, were compared with measured ones, at 298 K and with r²SCAN's harmonic modes. HSE06's were 0.06 eV off for each Cl (a root mean square; 25% of these small enthalpies), within our bar of 0.2 eV, r²SCAN's 28%, DD-PBE0's 24% and HISS's 9%. HSE06's changes between metals were off by 12% of the measured changes, within our bar of 50%. None has dispersion, which would lower these open crystals, so errors may cancel there. HSE06's gap of amorphous InGaZnO₄ is 21% under measured ones, and DD-PBE0's and HISS's are 8 to 9% over.", "cell": {"atoms": "Ga48 Zn24 O96", "side_Å": 12.84, "film's_density_g/cm³": 5.08}, "site": "cell 6, site 79, an O that was chosen at random, apart from its cell's others", "cell's_gap_eV": {"r²SCAN": 2.04, "HSE06": 3.28, "DD-PBE0": 4.63, "HISS": 4.24, "HSE06, relaxed": 3.31}, "calculated_static_permittivity_in_the_correction": 10.4, "charges": [{"charge": "−1", "starting_structures": "45", "it_is": "a chloride ion", "its_anions": [{"atom": "Cl", "its_metals_(and_how_many_O_each_has)": "Zn at 2.32 Å (3 O), Zn at 2.73 Å (4 O)", "Bader_charge_e": -0.69}], "from_the_chosen_site_Å": 6.13, "film's_change": {"furthest_move": "O by 0.47 Å"}, "atoms_within_3.5_Å_xyz": "Cl 0.00 0.00 0.00; Zn 2.20 -0.74 -0.06; Zn 0.05 -2.68 0.55; Ga -1.16 1.18 -2.29; O -1.09 2.58 -1.12; O 0.45 0.44 -2.99; O -2.57 -0.58 1.56; O 0.14 1.19 2.82; O -1.54 -2.63 -0.66; O 1.85 -2.63 -0.15; O 3.09 0.24 -1.39; O 2.87 -0.48 1.76; O -0.53 -2.34 2.42; Ga -2.93 -1.76 0.19; Ga 1.83 0.47 2.93", "its_own_atoms'_wavenumbers_cm⁻¹": [238, 162, 137], "highest_filled_Kohn–Sham_level,_where_it's_over_the_valence_edge_and_lies_at_the_defect,_from_the_conduction_edge_eV": {"HISS": -3.71}, "formation_energy_eV": {"r²SCAN": -1.56, "HSE06": -1.5, "DD-PBE0": -2.12, "HISS": -1.97, "HSE06, relaxed": -1.51}, "of_which_the_images'_correction_in_r²SCAN_eV": 0.14, "to_add_for_a_free_energy_eV": {"against": "1 bar of Cl₂", "100 °C": 0.33}}], "repeats": [{"method": "r²SCAN in VASP 6.6.1, with its usual PAW potentials (In_d, Ga_d, Zn, O and Cl), at 600 eV and at the same k-point and structures. Where a filled level lies within 0.5 eV of the conduction edge, the lower of a singlet and a triplet is taken. A charged cell's PBEsol start warns of BRMIX, as it begins from neutral atoms. The gases, the alignment, the gap and the edge are VASP's own, the last two from a run at Γ alone.", "cell's_gap_eV": 1.99, "formation_energy_by_charge_eV": {"−1": -1.54}}], "note_on_the_runs": "A run of rough relaxations has up to four, with the time of all and the steps of the longest.", "run_times": ["rough r²SCAN relaxations of a search, in our DFT code, 14 runs (168 to 169 atoms): 83 to 2,056 s each on 4 vCPUs (AMD EPYC, Intel Xeon).", "relaxations with a learned potential, and not DFT (169 atoms): 7 s on one shared H100.", "r²SCAN relaxation and single point, in our DFT code, 2 runs (168 to 169 atoms): 198 to 210 s each on 8 vCPUs (AMD EPYC).", "single points in HSE06, DD-PBE0, HISS, with the search for lower states, in our DFT code, 2 runs (168 to 169 atoms): 38 to 45 s each on one H100.", "HSE06 relaxation and single point, in our DFT code, 2 runs (168 to 169 atoms): 21 to 24 s each on one H100.", "r²SCAN force constants by finite differences, in our DFT code, 2 runs (168 to 169 atoms): 172 to 258 s each on 8 vCPUs (AMD EPYC).", "the molecule Cl₂ in each method, with its modes, in our DFT code (2 atoms): 270 s on 8 vCPUs (Intel Xeon).", "single points in r²SCAN, HSE06, DD-PBE0, HISS, with the search for lower states, in our DFT code (168 atoms): 120 s on one H100.", "single points in HSE06, with the search for lower states, in our DFT code (168 atoms): 36 s on one H100."]}